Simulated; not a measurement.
{"formula": "Ta4AlC2P", "space_group": "P-6m2", "property": "Bader charges", "method": {"name": "r²SCAN, with Bader's analysis of the density", "program": "our DFT code", "known_error": "In our tests on over 100 crystals, our DFT code's and VASP's mean charges of an element differed by 0.01 e in the median, and by about 0.3 e at most, in perchlorates, where our DFT code's match a calculation with all the electrons."}, "notes": ["Sites are numbered by element in the order of the structure's list, and are given only where an element's atoms differ by 0.05 e or more.", "A Bader charge is not an oxidation state: in a salt it's usually smaller, and in an alloy it also counts how the atoms share the space.", "Our own script averages the atoms' charges, and gives any maximum of the density on a bond between two like atoms of a non-metal or metalloid to those atoms.", "Electrons between the atoms, as in an electride, count as an atom's unless the density has a maximum there.", "The values leave out spin–orbit coupling."], "values": {"mean_charges_e": {"Ta": 1.38, "Al": -0.17, "C": -2.0, "P": -1.34}, "charges_of_unlike_sites_e": {"Ta1": 1.65, "Ta2": 1.11}, "mean_basin_volumes_Å3": {"Ta": 13.6, "Al": 17.4, "C": 11.3, "P": 17.4}}, "structure": {"cell": {"a": 3.193, "c": 12.629}, "sites": [["Ta", "2g", 0, 0, 0.3617], ["Ta", "2h", "1/3", "2/3", 0.1729], ["Al", "1a", 0, 0, 0], ["C", "2i", "2/3", "1/3", 0.2647], ["P", "1d", "1/3", "2/3", 0.5]], "relaxed_in": "r²SCAN", "starting_structure": "a calculated one from the Open Quantum Materials Database"}, "ground_state": {"method": "r²SCAN", "program": "our DFT code", "energy_above_hull_meV_per_atom": 58, "magnetic_order": "none"}, "run_times": {"this_property": ["Our DFT code, r²SCAN single point with Bader charges (8 atoms, 1,024 k-points): 40 s on 4 vCPUs (AMD EPYC)."]}}